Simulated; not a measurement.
{"title": "A matched pair for the selective deposition of HfO₂: HfI₄, with aniline as the inhibitor, on Ru(0001) and on HfO₂", "precursor": "HfI₄ [hafnium tetraiodide]", "inhibitor": "aniline", "co-reactant": "H₂O [water]", "series": ["Selective deposition: each precursor, after aniline, on two surfaces. The first is bare Ru(0001), and the second is amorphous HfO₂ with 6.7 OH per nm²", "Selective deposition: HfI₄ [hafnium tetraiodide], after each inhibitor, on two surfaces. The first is bare Ru(0001), and the second is amorphous HfO₂ with 6.7 OH per nm²"], "method": "Plane-wave PAW DFT, on periodic slabs. Learned potentials quenched any glass and proposed the poses and paths, and r²SCAN+rVV10 refined the lowest, so it gives the structures, bond lengths and charges. The other functionals' energies are single points on those structures, with hybrids only where the slab has a gap. A lower pose or path may exist, and only a few sorts of first reaction were searched. On a layer those were up to three sorts at what is left of the surface, and one attack on the inhibitor.", "known_errors": "Such calculations failed our test of whether they predict a measured selectivity. A kinetic rule, which we fixed beforehand, turned their energies into a call of growth on one surface, on the other, or with no selectivity. It was right for 22 of 50 published cases (44%), where always saying “no selectivity” is right for 25. Of the 25 selective cases it got 6 and had 3 backwards, and it called 9 of the other 25 selective. Where all the functionals agreed it was right for 19 of 38. On 24 further cases it got 11, as does that same guess. This tests the slabs, the energies and that rule together, and says nothing of any one energy's accuracy. The simpler comparisons of rates that are given here weren't tested themselves, and neither they nor the methods' agreement should be read as a forecast of whether or where a film grows. Each surface is one small, ideal patch, which is taken to stay as it is. A rate is that of the most reactive site that was found, however scarce, so a face with few such sites can seem as reactive as one with many. Steps, grain boundaries, dirt, later reactions, the precursor's decomposition in the gas and the growth of nuclei are left out, so a ratio of first steps' rates isn't a film's selectivity. This method's transition states missed our check against measurements: r²SCAN+rVV10 put 18 of 19, mostly of small molecules on silicon and metals, lower against the gas than experiments do, and was off by 0.38 eV on average (76% of their mean size, or 3.7 decades in a rate at 250 °C), and rev-vdW-DF2 by 0.30 eV (59%). A second check judged r²SCAN+rVV10's mean errors by pass marks that we fixed beforehand. Its measurements are mostly of small molecules, and its desorptions mostly of weakly bound ones, near 200 K. The 55 free-energy barriers to desorption from metals were 22% off, mostly too high, which passes, but is no better than guessing one value for all (rev-vdW-DF2 was 30% off, mostly too low, and misses). Without Au and Ag r²SCAN+rVV10's error is 32%, which would miss. The 31 on bare oxides and graphite were 18% off, which passes (rev-vdW-DF2 was 29% off, and misses). The 20 prefactors of desorption were 1.5 decades off, mostly too high, which only just passes, but is no better than guessing one value for all. The 16 free-energy barriers to a first reaction on metals were 26% off, mostly too low, which misses (rev-vdW-DF2 was 26% off, mostly too low, and misses). The 14 free-energy barriers to a layer's decomposition on metals were 51% off, mostly too high, which misses, and is no better than guessing one value for all (rev-vdW-DF2 was 50% off, and misses). The worst was four times too high, in a perfect layer that left its fragments no free site, and 3 more layers gave no value. The 10 chances that a precursor reacts at a collision were 4.2 decades off, too high in 8, which misses, and is no better than guessing one value for all (rev-vdW-DF2 was 4.0 decades off, too high in 8, and misses). About half of those references are our estimates from the dose that saturates a face, whereas the calculation is for its best site. The 12 chances that H₂ or CH₄ reacts at a collision with a metal were 1.6 decades off, too high in 12, which passes (rev-vdW-DF2 was 1.0 decades off, too high in 10, and passes). The 43 full layers' densities were 27% off, which misses. On metals the outcome was right for 42 of 43 molecules that react on heating, and 18 of 27 that leave whole, which misses. Another 5 of its slowest cases hadn't ended. No rate was checked for a precursor of Mo, Ru or Hf, on a native oxide, or for any precursor on a layer.", "definitions": "Energies are electronic ones, in eV, with no zero-point term. A binding energy, a top and a reaction energy count from the surface and the molecule apart, and are negative where they lie lower. A reaction's top is its highest saddle, or what stands in for one, and its products may lie higher still. Its barrier is that top above the whole molecule's bound state, as it's given. No barrier was searched between that state and the gas or a path's start, so the desorption barrier is taken as the binding's size. A reaction's values are those of the site where its path was followed, and its product may lie lower at another. A table of the fastest reaction's rates takes each method's own fastest at each temperature. But on a layer each reaction's way in from the gas was followed too, and gives the top where it's the harder step. A layer's loss counts from the intact layer, with any co-reactant apart. It's that of one of the better-held molecules, so a weaker one may go sooner, and the last ones later. A method that has no value for it is given r²SCAN+rVV10's in the fates. Those and the uptakes are a freshly dosed layer's, before any co-reactant. A star marks what is bound to the surface, and ·H a molecule or ligand that has taken up a hydrogen.", "rates": {"about": "Rates are by transition-state theory, from each named method's energies on r²SCAN+rVV10's structures, with a value for each temperature. The spread is the range of the methods' logarithms. rev-vdW-DF2 and optB88-vdW are close kin, so their agreement shows little. Gases are ideal, with their translation, rigid rotation, symmetry number and spin. Calculated vibrations are r²SCAN+rVV10's harmonic ones, of the whole molecule and of the surface's light atoms that it engages. A small imaginary one counts as real, and any under 50 cm⁻¹ is raised to that. Vibrations from the clean face are r²SCAN+rVV10's harmonic ones for the same sort of state without the inhibitor, so they leave out any entropy that crowding takes. Estimated vibrations come from a rule of ours, which turns a gas's rigid motions into soft vibrations and is fitted to calculated ones, so their prefactors are only typical ones. On 919 calculated states, most of them outside that fit, it misses the free energy's thermal part by 12% on average (about 13-fold in a rate at 280 °C), and by far more with bulky ligands, so it's shifted to match a like calculated state where there is one. Every site is taken to cover 0.2 nm², to match the calculated one, to ignore its neighbours and to trap each molecule that strikes it while it's empty. Desorption follows from that by detailed balance. “At once” marks a constant over kT/h, about 10¹³ s⁻¹, where this theory fails and no spread is given. A reaction's rate is how fast an unreacted site is converted for good, if that were its only reaction. A product can fall back until its by-product leaves, or until a further step uses it up, which is assumed to take a second. Only the time that a site spends unreacted is counted, so a rate can exceed that step's. A reaction with no barrier, whose product lies below the bound molecule, is taken straight from the gas, with no wait as that molecule, so its rate is an upper limit. A layer's group that leaves as a molecule counts as lost only once it's in the gas. An H atom that splits off an arriving molecule on a metal is assumed not to return. The rate includes the wait for a molecule, so it can't exceed the collisions, and methods that all reach that limit may still differ on the barrier. Tunnelling, other conformers and a weakly bound molecule's free gliding are left out, so the spread isn't the whole error. These are single steps on an ideal face, and not rates of growth.", "celsius": [150, 250, 350], "pressures_Pa": {"precursor": 10, "inhibitor": 100, "co-reactant": 100}}, "surfaces": {"Ru(0001)": {"is": "bare Ru(0001)", "work_function_eV": {"r²SCAN+rVV10": 5.15}}, "HfO₂": {"is": "amorphous HfO₂ with 6.7 OH per nm²", "note": "This is one patch of 1.2 nm² of one glass, whose sites differ from each other and from other patches'.", "slab's_band_edges_from_the_vacuum_eV": {"r²SCAN+rVV10": {"highest_filled": -5.69, "lowest_empty": -1.4}, "HSE06-D3(BJ)": {"highest_filled": -6.39, "lowest_empty": -1.07}}}}, "precursor_on_the_clean_surfaces": {"Ru(0001)": {"cell": "1.01 nm², 64 atoms before the gas, 3×3 k-points and 510 eV", "whole_molecule": {"held_by": "4 bonds between its Hf and the face's Ru and 10 bonds between its I and the face's Ru", "shortest_distances_Å": {"its Hf to the face's Ru": 2.44, "its I to the face's Ru": 2.74}, "its_most_stretched_bond": "Hf–I, by 19%", "bader_charge_of_the_bound_molecule_e": 0.06, "binding_energy_eV": {"r²SCAN+rVV10": -5.67, "rev-vdW-DF2": -5.01, "optB88-vdW": -4.68, "spread": "0.99 eV (17%)"}, "vibrations": "calculated", "desorption": {"log10_prefactor_per_second_at_250_C": 17.5, "log10_rate_constant_per_second": {"r²SCAN+rVV10": [-48.7, -36.0, -27.4], "rev-vdW-DF2": [-40.9, -29.7, -22.1], "optB88-vdW": [-36.9, -26.5, -19.4], "spread": [11.8, 9.5, 8.0]}}}, "fastest_reaction_by_r²SCAN+rVV10_at_250_C": {"equation": "HfI₄ → HfI₃* + I*", "doubts": ["Some of these results are doubtful; see the notes after them."], "sort": "scission of its Hf–I bond", "lengths_at_its_top_Å": {"Hf–I, parting": 3.47}, "bader_charge_of_the_gas's_atoms_at_its_end_e": 0.1, "reaction_energy_eV": {"r²SCAN+rVV10": -5.75, "rev-vdW-DF2": -5.07, "optB88-vdW": -4.72, "spread": "1.03 eV (18%)"}, "vibrations": "calculated", "log10_prefactor_per_second_at_250_C": 12.1, "notes_on_the_results": {"doubts": ["By r²SCAN+rVV10 at 250 °C its product mostly falls back, so its rate rests on the assumed further step, and would be higher if that is quicker, as when its parts move apart on the metal or one of them desorbs.", "Its reaction energy is that of a lower form of the product, to which no way was calculated."]}}}, "HfO₂": {"cell": "1.19 nm², 105 atoms before the gas, 1×1 k-points and 540 eV", "whole_molecule": {"held_by": "2 bonds between its Hf and the face's O, 1 bond between its I and the face's Hf and 1 hydrogen bond between its I and the face's H", "shortest_distances_Å": {"its Hf to the face's O": 2.12, "its I to the face's Hf": 3.34, "its I to the face's H": 2.65}, "its_most_stretched_bond": "Hf–I, by 9%", "bader_charge_of_the_bound_molecule_e": -0.06, "binding_energy_eV": {"r²SCAN+rVV10": -2.93, "rev-vdW-DF2": -2.4, "optB88-vdW": -2.66, "HSE06-D3(BJ)": -3.43, "ωB97M-V": -3.24, "spread": "1.03 eV (35%)"}, "vibrations": "calculated", "desorption": {"log10_prefactor_per_second_at_250_C": 18.2, "log10_rate_constant_per_second": {"r²SCAN+rVV10": [-15.3, -8.9, -4.6], "rev-vdW-DF2": [-9.0, -3.8, -0.3], "optB88-vdW": [-12.1, -6.3, -2.4], "HSE06-D3(BJ)": [-21.3, -13.7, -8.6], "ωB97M-V": [-19.0, -11.9, -7.1], "spread": [12.3, 9.9, 8.3]}}}, "fastest_reaction_by_r²SCAN+rVV10_at_250_C": {"equation": "O–H* + HfI₄ → O–HfI₃* + HI", "sort": "exchange of its I with the face's O–H", "lengths_at_its_top_Å": {"O–H, parting": 1.58, "H–I, forming": 1.71, "Hf–O, forming": 1.9}, "reaction_energy_with_the_by_product_in_the_gas_eV": {"r²SCAN+rVV10": -1.89, "rev-vdW-DF2": -1.6, "optB88-vdW": -1.78, "HSE06-D3(BJ)": -2.25, "ωB97M-V": -2.11, "spread": "0.65 eV (34%)"}, "desorption_barrier_of_the_by_product_eV": {"r²SCAN+rVV10": 0.52, "rev-vdW-DF2": 0.42, "optB88-vdW": 0.55, "HSE06-D3(BJ)": 0.69, "ωB97M-V": 0.59, "spread": "0.27 eV (52%)"}, "vibrations": "calculated and estimated", "log10_prefactor_per_second_at_250_C": 12.4}, "other_reactions": [{"equation": "HfI₄ → HfI₃* + I*", "r²SCAN+rVV10": {"reaction_energy_eV": -2.54}, "notes_on_the_results": {"doubts": ["At 250 °C its product mostly falls back."]}}]}}, "inhibitor_on_the_clean_surfaces": {"Ru(0001)": {"cell": "1.01 nm², 64 atoms before the gas, 3×3 k-points and 510 eV", "whole_molecule": {"held_by": "3 bonds between its C and the face's Ru and 1 bond between its N and the face's Ru", "shortest_distances_Å": {"its C to the face's Ru": 2.15, "its N to the face's Ru": 2.21}, "its_most_stretched_bond": "C–C, by 4%", "bader_charge_of_the_bound_molecule_e": -0.29, "binding_energy_eV": {"r²SCAN+rVV10": -3.48, "rev-vdW-DF2": -3.03, "optB88-vdW": -2.75, "spread": "0.73 eV (21%)"}, "vibrations": "calculated", "desorption": {"log10_prefactor_per_second_at_250_C": 19.0, "log10_rate_constant_per_second": {"r²SCAN+rVV10": [-22.2, -14.3, -8.9], "rev-vdW-DF2": [-16.8, -10.0, -5.3], "optB88-vdW": [-13.5, -7.2, -3.0], "spread": [8.7, 7.1, 5.9]}}}, "fastest_reaction_by_r²SCAN+rVV10_at_250_C": {"equation": "aniline → NHPh* + H*, by N–H scission", "doubts": ["Some of these results are doubtful; see the notes after them."], "sort": "scission of its N–H bond", "lengths_at_its_top_Å": {"N–H, parting": 1.45}, "bader_charge_of_the_gas's_atoms_at_its_end_e": -1.01, "reaction_energy_eV": {"r²SCAN+rVV10": -3.47, "rev-vdW-DF2": -3.03, "optB88-vdW": -2.73, "spread": "0.74 eV (21%)"}, "vibrations": "calculated and estimated", "log10_prefactor_per_second_at_250_C": 13.3, "notes_on_the_results": {"doubts": ["By r²SCAN+rVV10 at 250 °C its H could return within a second, so its rate holds only if that H is carried off.", "Its reaction energy is that of a lower form of the product, to which no way was calculated."]}}, "other_reactions": [{"equation": "aniline → C₆H₆N* + H*, by C–H scission", "r²SCAN+rVV10": {"reaction_energy_eV": -3.14}}]}, "HfO₂": {"cell": "1.19 nm², 105 atoms before the gas, 1×1 k-points and 540 eV", "whole_molecule": {"held_by": "1 bond between its N and the face's Hf and 1 hydrogen bond between its H and the face's O", "shortest_distances_Å": {"its N to the face's Hf": 2.45, "its H to the face's O": 1.93}, "bader_charge_of_the_bound_molecule_e": 0.05, "binding_energy_eV": {"r²SCAN+rVV10": -1.4, "rev-vdW-DF2": -1.18, "optB88-vdW": -1.42, "HSE06-D3(BJ)": -1.54}, "vibrations": "calculated", "desorption": {"log10_prefactor_per_second_at_250_C": 18.3, "log10_rate_constant_per_second": {"r²SCAN+rVV10": [3.1, 6.0, 8.0], "rev-vdW-DF2": [5.7, 8.1, 9.7], "optB88-vdW": [2.8, 5.8, 7.8], "HSE06-D3(BJ)": [1.4, 4.7, 6.9], "ωB97M-V": [1.9, 5.1, 7.2], "spread": [4.3, 3.4, 2.8]}}}, "fastest_reaction_by_r²SCAN+rVV10_at_250_C": {"equation": "OH* + aniline → NHPh* + H₂O", "sort": "condensation of its N–H with the face's O–H group", "lengths_at_its_top_Å": {"N–H, parting": 1.44, "H–O, forming": 1.11, "Hf–N, forming": 2.28}, "reaction_energy_with_the_by_product_in_the_gas_eV": {"r²SCAN+rVV10": 0.28, "rev-vdW-DF2": 0.39, "optB88-vdW": 0.29, "HSE06-D3(BJ)": 0.1, "ωB97M-V": 0.25, "spread": "0.29 eV (104%)"}, "desorption_barrier_of_the_by_product_eV": {"r²SCAN+rVV10": 0.63, "rev-vdW-DF2": 0.58, "optB88-vdW": 0.65, "HSE06-D3(BJ)": 0.58, "ωB97M-V": 0.6, "spread": "0.07 eV (11%)"}, "vibrations": "calculated", "log10_prefactor_per_second_at_250_C": 13.2}, "other_reactions": [{"equation": "aniline → aniline*, which only swaps a proton with the face", "doubts": ["Some of these results are doubtful; see the notes after them."], "r²SCAN+rVV10": {"reaction_energy_eV": -1.37}, "notes_on_the_results": {"doubts": ["At 250 °C its product mostly falls back.", "Its saddle is very loose, or another motion's.", "Bonds other than its own changed too, and the energies include that.", "Its product is the whole molecule again, so its energy is no scission's, and its rate is only that of the swap."]}}]}}, "inhibitor_layers": {"Ru(0001)": {"form": "a layer of C₆H₆N from aniline, held by N–Ru and C–Ru bonds (aniline → C₆H₆N* + ½ H₂)", "molecules_in_the_cell": 3, "molecules_per_nm2": 1.9, "height_Å": 2.6, "bonds_to_the_face": {"N–Ru": {"for_each_molecule": 1.0, "mean_Å": 2.14}, "C–Ru": {"for_each_molecule": 4.7, "mean_Å": 2.28}}, "share_of_the_face_hidden_from_above": 0.74, "widest_opening_from_above_Å": 3.6, "widest_opening_with_one_missing_Å": 6.8, "energy_of_adding_the_first_eV": {"r²SCAN+rVV10": -2.85, "rev-vdW-DF2": -2.47, "optB88-vdW": -2.26, "spread": "0.59 eV (21%)"}, "loss_by_H₂O": {"equation": "C₆H₆N* + H₂O → aniline + OH*", "doubts": ["Some of these results are doubtful; see the notes after them."], "note": "In r²SCAN+rVV10 its top is crossed far faster than this, and the rate is set by the escape of what leaves.", "reaction_energy_with_the_by_product_adsorbed_eV": {"rev-vdW-DF2": -0.86, "optB88-vdW": -0.87}, "reaction_energy_with_the_by_product_in_the_gas_eV": {"r²SCAN+rVV10": 2.12, "rev-vdW-DF2": 1.84, "optB88-vdW": 1.59, "spread": "0.53 eV (25%)"}, "the_same_with_the_product_settled_to_a_lower_form_which_the_rates_do_not_use_eV": {"r²SCAN+rVV10": 1.93, "rev-vdW-DF2": 1.71}, "vibrations": "calculated", "notes_on_the_results": {"doubts": ["The layer is crowded, in that its weakest molecule gains 0.5 eV less than a lone one in r²SCAN+rVV10. Any one molecule's loss can relieve that, so a fast loss may only thin the layer."]}}}, "HfO₂": {"form": "a layer of C₆H₆N from aniline, held by N–Hf bonds, in place of some of the face's OH (aniline + OH* → C₆H₆N* + H₂O)", "molecules_in_the_cell": 5, "molecules_per_nm2": 4.2, "height_Å": 4.2, "bonds_to_the_face": {"N–Hf": {"for_each_molecule": 1.6, "mean_Å": 2.26}}, "share_of_the_face_hidden_from_above": 0.95, "widest_opening_from_above_Å": 1.2, "widest_opening_with_one_missing_Å": 2.3, "face's_protons_left_in_the_cell": {"O–H": 3}, "energy_of_adding_the_first_eV": {"r²SCAN+rVV10": 0.23, "rev-vdW-DF2": 0.34, "optB88-vdW": 0.24, "HSE06-D3(BJ)": 0.04, "ωB97M-V": 0.19, "spread": "0.30 eV (130%)"}, "loss_by_heat": {"equation": "C₆H₆N* + H* → aniline", "doubts": ["Some of these results are doubtful; see the notes after them."], "reaction_energy_with_the_by_product_in_the_gas_eV": {"r²SCAN+rVV10": 1.11, "rev-vdW-DF2": 0.84, "optB88-vdW": 1.06, "HSE06-D3(BJ)": 1.26, "ωB97M-V": 1.13, "spread": "0.42 eV (38%)"}, "vibrations": "calculated and estimated", "log10_rate_per_molecule_per_second": {"r²SCAN+rVV10": [4.8, 6.9], "rev-vdW-DF2": [4.3, 6.7, 8.0], "optB88-vdW": [0.9, 4.2, 6.4], "HSE06-D3(BJ)": [0.2, 3.6, 5.9], "ωB97M-V": [0.3, 3.7, 6.0]}, "notes_on_the_results": {"doubts": ["A stretch of its way has no located saddle, and a higher one may lie there.", "Its top has no imaginary vibration among the atoms that were moved, so it's very flat, or needs more of the face to move.", "The layer is crowded, in that its weakest molecule gains 0.5 eV less than a lone one in r²SCAN+rVV10. Any one molecule's loss can relieve that, so a fast loss may only thin the layer."]}}, "loss_by_H₂O": {"equation": "C₆H₆N* + H₂O → aniline + OH*", "doubts": ["Some of these results are doubtful; see the notes after them."], "reaction_energy_with_the_by_product_in_the_gas_eV": {"r²SCAN+rVV10": -0.2, "rev-vdW-DF2": -0.23, "optB88-vdW": -0.03, "HSE06-D3(BJ)": 0.04, "ωB97M-V": -0.04, "spread": "0.27 eV (135%)"}, "vibrations": "calculated", "notes_on_the_results": {"doubts": ["A stretch of its way has no located saddle, and a higher one may lie there.", "One of its bonds parts where no saddle was located, so its saddle is that of another stage.", "The layer is crowded, in that its weakest molecule gains 0.5 eV less than a lone one in r²SCAN+rVV10. Any one molecule's loss can relieve that, so a fast loss may only thin the layer."]}}, "notes_on_the_results": {"doubts": ["At 200 °C, with the inhibitor at 100 Pa and what it gives off at 0.1 Pa, this layer's free energy is about 1.2 eV a cell above that of the clean face, by r²SCAN+rVV10 and a lone molecule's thermal terms. So it would fill only with more of the inhibitor, or less of that gas."]}}}, "precursor_on_a_full_layer": {"Ru(0001)": {"cell": "1.57 nm², with 139 atoms in the slab and its layer, 2×2 k-points and a cutoff of 510 eV", "not_searched": ["No further reaction was searched, since in the learned potential the precursor reacts freely with the face itself."], "whole_molecule": {"held_by": "bonding of its Hf to an inhibitor's N and bonding of its I to the face's Ru", "shortest_distances_Å": {"its I to the face's Ru": 2.75, "its Hf to an inhibitor's N": 2.21}, "height_of_its_Hf_above_the_undisturbed_layer's_highest_heavy_atom_Å": 2.1, "bader_charge_of_the_bound_molecule_e": 0.09, "binding_energy_eV": {"r²SCAN+rVV10": -1.99, "rev-vdW-DF2": -1.67, "optB88-vdW": -1.8, "spread": "0.32 eV (16%)"}, "vibrations": "estimated", "desorption": {"log10_prefactor_per_second_at_250_C": 18.5, "log10_rate_constant_per_second": {"r²SCAN+rVV10": [-4.4, 0.0, 2.9], "rev-vdW-DF2": [-0.6, 3.1, 5.5], "optB88-vdW": [-2.1, 1.8, 4.5], "spread": [3.8, 3.1, 2.6]}}}, "fastest_reaction_by_r²SCAN+rVV10_at_250_C": {"equation": "HfI₄ → HfI₃* + I*", "doubts": ["Some of these results are doubtful; see the notes after them."], "sort": "scission of its Hf–I bond", "lengths_at_its_top_Å": {"Hf–I, parting": 3.63}, "reaction_energy_eV": {"r²SCAN+rVV10": -4.11, "rev-vdW-DF2": -3.66, "optB88-vdW": -3.7, "spread": "0.45 eV (11%)"}, "vibrations": "from the clean face and estimated", "notes_on_the_results": {"doubts": ["Its saddle wasn't followed down to the reactants and the products.", "The search moved inhibitors by up to 1.8 Å across the face, and the energies include that. No barrier to those moves was calculated, so the layer may block more than this shows."]}}, "other_reactions": [{"equation": "HfI₄ → its products* (Hf–I parted)", "doubts": ["Some of these results are doubtful; see the notes after them."], "r²SCAN+rVV10": {"reaction_energy_eV": -2.27}, "notes_on_the_results": {"doubts": ["No barrier was found.", "That nothing hinders its way from the gas is the learned potential's finding alone."]}}]}, "HfO₂": {"note": "These take the layer as given, though r²SCAN+rVV10 doesn't show it to stay at 150 or 250 or 350 °C.", "cell": "1.19 nm², with 160 atoms in the slab and its layer, 1×1 k-points and a cutoff of 540 eV", "not_searched": ["The clean face's reaction HfI₄ → HfI₃* + I* wasn't searched here."], "whole_molecule": {"held_by": "no bond or hydrogen bond, going by distances", "shortest_distances_Å": {"its I to an inhibitor's H": 3.11}, "height_of_its_Hf_above_the_undisturbed_layer's_highest_heavy_atom_Å": 1.4, "bader_charge_of_the_bound_molecule_e": 0.03, "binding_energy_eV": {"r²SCAN+rVV10": -0.58, "rev-vdW-DF2": -0.49, "optB88-vdW": -0.73, "HSE06-D3(BJ)": -0.84, "ωB97M-V": -0.72, "spread": "0.35 eV (60%)"}, "vibrations": "estimated", "desorption": {"log10_rate_constant_per_second": {"r²SCAN+rVV10": [12.2, "at once", "at once"], "rev-vdW-DF2": ["at once", "at once", "at once"], "optB88-vdW": [10.4, 11.8, 12.8], "HSE06-D3(BJ)": [9.1, 10.7, 11.9], "ωB97M-V": [10.5, 12.0, 12.9]}}}, "other_reactions": [{"equation": "O–H* + HfI₄ → O–HfI₃* + HI, where the product has changes beyond this equation (with all the products on the surface, 1 more I parted from the Hf)", "doubts": ["Its way in between the inhibitors wasn't followed all the way from the gas, and may have a higher point.", "Some of these results are doubtful; see the notes after them."], "r²SCAN+rVV10": {"reaction_energy_with_the_by_product_in_the_gas_eV": 0.05}, "notes_on_the_results": {"doubts": ["Other bonds changed too, or an inhibitor was pushed up, and the energies include that."]}}]}}, "precursor_on_a_layer_with_one_molecule_missing": {"Ru(0001)": {"cell": "1.57 nm², with 126 atoms in the slab and its layer, 2×2 k-points and a cutoff of 510 eV", "not_searched": ["No further reaction was searched, since in the learned potential the precursor reacts freely with the face itself."], "whole_molecule": {"held_by": "bonding of its Hf to the face's Ru and bonding of its I to the face's Ru", "shortest_distances_Å": {"its Hf to the face's Ru": 2.48}, "height_of_its_Hf_above_the_undisturbed_layer's_highest_heavy_atom_Å": -0.1, "bader_charge_of_the_bound_molecule_e": -0.04, "binding_energy_eV": {"r²SCAN+rVV10": -5.26, "rev-vdW-DF2": -4.62, "optB88-vdW": -4.43, "spread": "0.83 eV (16%)"}, "vibrations": "estimated", "desorption": {"log10_prefactor_per_second_at_250_C": 18.5, "log10_rate_constant_per_second": {"r²SCAN+rVV10": [-43.4, -31.6, -23.5], "rev-vdW-DF2": [-35.8, -25.4, -18.3], "optB88-vdW": [-33.5, -23.6, -16.8], "spread": [9.9, 8.0, 6.7]}}}, "fastest_reaction_by_r²SCAN+rVV10_at_250_C": {"equation": "HfI₄ → HfI₃* + I*", "doubts": ["Some of these results are doubtful; see the notes after them."], "sort": "scission of its Hf–I bond", "lengths_at_its_top_Å": {"Hf–I, parting": 3.29}, "reaction_energy_eV": {"r²SCAN+rVV10": -5.32, "rev-vdW-DF2": -4.65, "optB88-vdW": -4.46, "spread": "0.86 eV (16%)"}, "vibrations": "from the clean face and estimated", "log10_prefactor_per_second_at_250_C": 13.1, "notes_on_the_results": {"doubts": ["By r²SCAN+rVV10 at 250 °C its product mostly falls back, so its rate rests on the assumed further step, and would be higher if that is quicker, as when its parts move apart on the metal or one of them desorbs.", "Other bonds changed too, or an inhibitor was pushed up, and the energies include that."]}}, "other_reactions": [{"equation": "HfI₄ → its products* (Hf–I parted)", "doubts": ["Some of these results are doubtful; see the notes after them."], "r²SCAN+rVV10": {"reaction_energy_eV": -4.94}, "notes_on_the_results": {"doubts": ["No barrier was found.", "At 250 °C its product mostly falls back.", "That nothing hinders its way from the gas is the learned potential's finding alone."]}}]}, "HfO₂": {"note": "These take the layer as given, though r²SCAN+rVV10 doesn't show it to stay at 150 or 250 or 350 °C.", "cell": "1.19 nm², with 149 atoms in the slab and its layer, 1×1 k-points and a cutoff of 540 eV", "not_searched": ["The clean face's reaction HfI₄ → HfI₃* + I* wasn't searched here."], "whole_molecule": {"held_by": "no bond or hydrogen bond, going by distances", "shortest_distances_Å": {"its I to an inhibitor's H": 2.99}, "height_of_its_Hf_above_the_undisturbed_layer's_highest_heavy_atom_Å": 0.1, "bader_charge_of_the_bound_molecule_e": 0.05, "binding_energy_eV": {"r²SCAN+rVV10": -0.69, "rev-vdW-DF2": -0.55, "optB88-vdW": -0.87, "HSE06-D3(BJ)": -1.1, "ωB97M-V": -0.91, "spread": "0.55 eV (80%)"}, "vibrations": "estimated", "desorption": {"log10_prefactor_per_second_at_250_C": 17.8, "log10_rate_constant_per_second": {"r²SCAN+rVV10": [10.9, 12.2, 13.1], "rev-vdW-DF2": [12.6, "at once", "at once"], "optB88-vdW": [8.7, 10.5, 11.6], "HSE06-D3(BJ)": [6.0, 8.3, 9.8], "ωB97M-V": [8.3, 10.1, 11.3], "spread": [6.6, null, null]}}}, "other_reactions": [{"equation": "O–H* + HfI₄ → O–HfI₃* + HI", "doubts": ["Some of these results are doubtful; see the notes after them."], "r²SCAN+rVV10": {"reaction_energy_with_the_by_product_in_the_gas_eV": -1.07}, "notes_on_the_results": {"doubts": ["Other bonds changed too, or an inhibitor was pushed up, and the energies include that."]}}]}}, "comparison": {"about": "These are calculated steps on ideal slabs, and no forecast of whether or where a film grows, even where the methods agree. A rule that we built on such steps called 22 of 50 published cases of selective deposition rightly (44%), where always saying “no selectivity” gets 25. What follows comes from the same states as the rates above. The precursor's uptake is how often an empty site gains it for at least a second. Where the bound molecule stays that long, every collision is assumed to count, less any that a calculated saddle before that state turns back. Otherwise it's the collisions times the chance of its likeliest reaction that leaves its central atom there. It has a range where a product can fall back or carry that atom off, or where the whole molecule, if it ignored its neighbours, would fill most sites but leaves within a second, as the further step that uses that state up takes a second or no time. Where r²SCAN+rVV10 has a by-product leave within that second, its calculated exit is the further step, and gives no range. By our own criterion the inhibitor stays where a lone molecule takes the layer's form within 100 s at 100 Pa, and then can't return to the gas within a second. A form that loses an H to a metal, or an acidic one to a bare metallic nitride's N or a metal's adsorbed O (whose hop to the metal is assumed), stays instead unless it's over 0.2 eV uphill in free energy, with that H adsorbed or gone as H₂ at 0.1 Pa, and always where we lack the H's energy. The layer is then taken to be complete, unless heat removes one of its molecules, or takes one over the top of a scission on a metal (other than a β hydrogen's), within a second, which may only thin it, and the precursor then has no rate. Nor has it where a form that wouldn't last crosses such a top, or loses one of two fragments other than H, sooner than it returns to the gas. Otherwise, where no form stays the surface is taken to be clean, though a few molecules may still break there, and where only another form does, whose layer wasn't calculated, the precursor has no rate. A layer is full by our own cut-off on what a further molecule gains, and a missing molecule's site is as it was before the inhibitor came. Further bonds, cross-links and reactions of a molecule's leftover ligands are left out, and only a few sorts of loss were searched. A form that has given off a by-product is assumed not to return, though on a hydroxylated oxide it might, by taking a neighbouring OH's proton.", "the_inhibitor's_fate": {"Ru(0001)": {"note": "These leave out its decomposition, which has no calculated rate.", "r²SCAN+rVV10": ["stays unless it decomposes", "stays unless it decomposes", "stays unless it decomposes"], "rev-vdW-DF2": ["stays unless it decomposes", "stays unless it decomposes", "stays unless it decomposes"], "optB88-vdW": ["stays unless it decomposes", "stays unless it decomposes", "stays unless it decomposes"]}, "HfO₂": {"r²SCAN+rVV10": ["thins or decomposes", "thins or decomposes", "thins or decomposes"], "rev-vdW-DF2": ["thins or decomposes", "thins or decomposes", "thins or decomposes"], "optB88-vdW": ["thins or decomposes", "thins or decomposes", "thins or decomposes"], "HSE06-D3(BJ)": ["thins or decomposes", "thins or decomposes", "thins or decomposes"], "ωB97M-V": ["reacts too slowly to stay", "thins or decomposes", "thins or decomposes"]}}, "log10_of_the_precursor's_uptake_on_Ru(0001)_over_that_on_HfO₂": {"without the inhibitor": {"r²SCAN+rVV10": [0.0, 0.0, 0.0], "rev-vdW-DF2": [0.0, 0.0, 0.0], "optB88-vdW": [0.0, 0.0, 0.0], "spread": [0.0, 0.0, 0.0]}}, "at_250_C": {"the inhibitor": "By r²SCAN+rVV10, on Ru(0001) the inhibitor stays unless it decomposes, and on HfO₂ it thins or decomposes. On Ru(0001) one more molecule would still lower the free energy, by about 0.2 eV, so a real layer may be denser, and may block better. On Ru(0001) no rate is given for the layer's loss by heat. On HfO₂ heat removes a better-held molecule of the layer in very roughly 10^-5 s (C₆H₆N* + H* → aniline, +1.1 eV). What that leaves can differ from the calculated gap. On HfO₂ H₂O removes a better-held molecule of the layer in very roughly 10^-4 s (C₆H₆N* + H₂O → aniline + OH*, -0.2 eV). What that leaves can differ from the calculated gap.", "without the inhibitor": "By r²SCAN+rVV10, on Ru(0001) the precursor binds by 5.7 eV and stays, and is assumed to be taken up at every collision, which is an upper limit, as any barrier on its way in is left out. On HfO₂ the precursor binds by 2.9 eV and stays, and is assumed to be taken up at every collision, which is an upper limit, as any barrier on its way in is left out. Its calculated uptake is within tenfold on the two by all 3 methods. It's over 1 s⁻¹ on both by all 3 methods."}}, "run_times": {"about": "Measured hours of all the calculations that this pair draws on, most of which other records share. A card is a GPU.", "programs": ["dft", "dft", "PET-MAD-S 1.6.0", "simple-dftd3 1.7"], "r²SCAN+rVV10": {"core_hours": 1211.91, "card_hours": 0.07}, "rev-vdW-DF2": {"core_hours": 147.23}, "optB88-vdW": {"core_hours": 151.02}, "HSE06-D3(BJ)": {"core_hours": 113.03, "card_hours": 0.23}, "ωB97M-V": {"core_hours": 322.79, "card_hours": 0.48}, "searches, and other runs": {"core_hours": 541.6, "card_hours": 0.28}}}